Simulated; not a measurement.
{"formula": "UCo4B", "space_group": "P6/mmm", "property": "magnetic ground state among collinear orders", "method": {"name": "r²SCAN", "program": "dft", "known_error": "On compounds of Ce, Yb and the actinides in our tests, it told rightly whether a magnet has a net moment or is an antiferromagnet in 29 of 41, and gave moments to 30 of 43 that have no magnetic order."}, "notes": ["The moments are spins alone, and a site's is that within a sphere whose radius is about 0.4 of its atom's shortest bond.", "A label such as U1 counts that element's sites, in the structure's order.", "The values with spin–orbit coupling rest on a further run, with no atom moved and the spins started along c. All the others leave it out.", "Moments that are too large can reverse the polarisation's sign, as they do in iron.", "r²SCAN puts the magnetic metals Cr, Fe and Co too low in energy beside many of their compounds, so one that has been made can seem unstable, most of all where that element is among its competing phases.", "A partly filled 5f shell has several states in r²SCAN, and a calculation can end in one that is up to 0.1 eV per atom above the lowest, with another gap and another ranking of the magnetic orders. In our tests, r²SCAN's volumes for metals with moments on uranium ran from 4% too small to 7% too large.", "The moments on uranium are the spins alone, without the orbital moment, which opposes the spin and is usually as large or larger. The real moments on uranium, and their order, may be quite different, and in many such metals they vanish.", "In our tests r²SCAN made most magnetic metals' net moments too large, a few by over half. A weak moment can be several times too large, and even a large one may not be real.", "DFT can miss strong correlation in the 5f bands of uranium, so the real states at the Fermi level may be quite different."], "caution": "Some of these results are doubtful; see the notes after them.", "values": {"magnetic_order": "ferrimagnetic", "kind_of_order_is_decided_in_this_method": true, "net_moment_μB_per_formula_unit": 1.34, "magnetisation_T": 0.22, "site_moments_μB": {"U1": -2.23, "U2": -1.89, "Co1": 1.75, "Co2": 0.88, "B": -0.05}, "spin_polarisation_at_fermi_level_percent": -61, "with_spin_orbit": {"sizes_of_spin_moments_μB": {"U": {"from": 1.67, "to": 2.03}, "Co": {"from": 0.88, "to": 1.74}}, "net_spin_moment_μB_per_formula_unit": 1.62}, "without_it_on_the_same_k_points": {"sizes_of_spin_moments_μB": {"U": {"from": 1.88, "to": 2.22}, "Co": {"from": 0.9, "to": 1.76}}, "net_spin_moment_μB_per_formula_unit": 1.43}, "list_of_orders": [{"order": "the ground state's order (spins opposed in none of the Co1–Co2 pairs at 2.44 Å, all of the Co1–U1 pairs at 2.84 Å and all of the Co2–U2 pairs at 2.85 Å)", "energy_meV_per_magnetic_atom": 0}, {"order": "spins opposed in none of the Co1–Co2 pairs at 2.44 Å, all of the Co1–U1 pairs at 2.84 Å and none of the Co2–U2 pairs at 2.85 Å (0.5 to 2.1 μB on U)", "energy_meV_per_magnetic_atom": 39}, {"order": "spins opposed in half of the Co1–Co2 pairs at 2.44 Å, half of the Co1–U1 pairs at 2.84 Å and 2/3 of the Co2–U2 pairs at 2.85 Å (1.5 μB on U and 0.3 to 1.7 μB on Co)", "energy_meV_per_magnetic_atom": 107}]}, "structure": {"cell": {"a": 4.927, "c": 6.821}, "sites": [["U", "1a", 0, 0, 0], ["U", "1b", 0, 0, 0.5], ["Co", "2c", "1/3", "2/3", 0], ["Co", "6i", 0.5, 0, 0.2904], ["B", "2d", "1/3", "2/3", 0.5]], "relaxed_in": "r²SCAN", "starting_structure": "a calculated one from the Materials Project"}, "ground_state": {"method": "r²SCAN", "program": "dft", "energy_above_hull_meV_per_atom": 12}, "notes_on_the_results": {"notes": ["By their coarse meshes of k-points, the list's energies can be several meV off.", "The polarisation is averaged over about 0.1 eV, and is negative since it favours the minority spin.", "Spins are parallel out to 2.46 Å, and opposed in all of the Co1–U1 pairs at 2.84 Å and in all of the Co2–U2 pairs at 2.85 Å.", "This is the lowest state found from 78 collinear starts. The list's distances and energies, per U or Co atom, are from rougher runs with fewer k-points, on the structure relaxed from parallel spins. Some spins of a parallel start turned over by themselves, so there is no relaxed parallel state to compare with. The list leaves out the state without moments, which lies at +150."]}}